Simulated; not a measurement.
{"property": "binding of a point defect to a dislocation", "host": "ZnTe", "host_structure": "zinc-blende", "dislocation": "perfect screw dislocation", "burgers_vector": "1/2⟨110⟩, 4.32 Å long", "line": "⟨110⟩", "form": "another bonding, which relaxed from the start 'glide set, reconstructed with a double period'", "defect": "Cl in place of Te", "series": ["Substitutes for Te, and its vacancy, at the perfect screw dislocation (glide set) in ZnTe, by defect", "Cl in place of Te at the dislocations of ZnTe, by dislocation"], "definition": "The defect's energy in the perfect crystal less that at its best place found at the core, each over the same cell without it, so that a positive value means attraction. The defect is defined by the atoms added and removed, and may take any shape. The main value has the Fermi level at the middle of each method's own gap, and on each side the charge that HSE06 makes stable there, among those found. The cores' own bands keep their filling.", "cell": "A periodic cell of 576 atoms, 17.3 Å long along the line, has two straight dislocations of opposite sign. Each lies 21 Å from the nearest other, and the cell was strained to cancel its mean stress, except along the line. They were begun undissociated, and the cell is too small for widely split partials. One dislocation takes the defect.", "method": "Plane-wave PAW DFT in our DFT code, at 0 K, with no vibrations or spin–orbit coupling. Every run has a cutoff of 330 eV (the middle of its fade, and below the program's default for many elements), with our DFT code's larger frozen core for Te, and Gaussian smearing of 0.01 eV. r²SCAN relaxed the structures, at its own lattice. The values in HSE06 and a dielectric-dependent r²SCAN hybrid (12.7% exact exchange, which is 1/ε∞ in r²SCAN) are single points on those. Each supercell's energy follows our DFT code's search for lower electronic states, magnetic ones included. The reference is a perfect supercell of 576 atoms with the same length along the line. Forces are under 0.02 eV/Å, at the k-point (¼, ¼, ¼). Charged cells have Kumagai and Oba's correction, with r²SCAN's static permittivity (a mean of 10.5), and the two cells are aligned by the potential at the atoms farthest from the cores. A charge counts only where our own test finds its carriers bound to the defect, and not spread through the cell or along a core. A carrier that only a hybrid's own relaxation would trap is missed.", "search": "At the core the learned potential PET-MAD made 56 relaxations, from unlike sites and from random leaps. At each charge of the main search another learned potential relaxed 36 starts. DFT relaxed 20 structures: the lowest of those and some sites picked for their strain or bonding, and at other charges its own lowest and some with a bond opened. The perfect crystal was searched likewise, with 14 in DFT.", "known_errors": "This kind of calculation missed its small check against measurements. In Si, r²SCAN binds neutral O 44% and neutral B 90% more strongly than measured, and neutral Au 53% more weakly, though measurements average over sites. A weaker check of sites, mostly against images of nitride alloys, passed with 9 of 10: in eight cases in GaN, AlN and diamond (four from one experiment) r²SCAN puts the solute on the observed side of the core, as its size alone would, and in GaN it picks the dislocation that gathers more Al, but not the one that gathers more Mg. Binding energies in other hosts, and the charge levels, are unchecked. In 15 repeats, a cell with 1.8 times the atoms changed r²SCAN's binding by 0.025 eV (3%) on average, and by up to 0.08 eV (20%) for a charged dopant in GaAs. In 5, a longer line changed it by 0.016 eV (1%) on average. In 29 random cases, two searches from different seeds, one twice as wide and neither with exchanges of atoms, gave main values within 0.05 eV in 25. For a vacancy and an interstitial in SiC they differed by 0.6 and 0.7 eV (19 and 66%). In 6 cases the energy at some charge differed by over 0.1 eV, so the other charges and the levels are less sure. On 67 bindings in 14 semiconductors, r²SCAN in VASP differed by 0.024 eV (2%) on average, and at most by 0.18 eV (43%), for Cu in InP. That leaves out five in which VASP ended in another spin state, and those in which it gave no value. In 58 tests of r²SCAN, PBEsol and RPBE on small cells, these settings gave forces within 0.5% of those at 600 eV with the default cores.", "charge": {"at_the_core": 1, "in_the_perfect_crystal": 1}, "binding_energy_eV": {"r²SCAN": 0.92, "HSE06": 0.92, "dielectric-dependent r²SCAN hybrid": 0.94}, "agreement": "All find attraction. They span 0.02 eV, or 2% of their mean size.", "by_charge": {"+1": {"r²SCAN at the core": "3 Zn at 2.49–2.57 Å, 0.0 μB", "r²SCAN in the perfect crystal": "3 Zn at 2.60–2.62 Å, 0.0 μB", "binding_eV": {"r²SCAN": 0.92, "HSE06": 0.92}}, "0": {"r²SCAN at the core": "3 Zn at 2.44–2.66 Å, 1.0 μB", "r²SCAN in the perfect crystal": "4 Zn at 2.65–2.68 Å, 1.0 μB, and metastable, as freeing carriers to a band gains 0.18 eV"}, "−1": {"r²SCAN at the core": "3 Zn at 2.43–2.60 Å, 0.0 μB", "r²SCAN in the perfect crystal": "3 Zn at 2.38–2.86 Å, 0.0 μB", "binding_eV": {"r²SCAN": 1.73, "HSE06": 1.72}}, "−3": {"r²SCAN at the core": "leaves electrons in a band", "r²SCAN in the perfect crystal": "leaves electrons in a band"}}, "charge_levels": {"about": "Transitions between the charges that count, in eV above the perfect crystal's valence edge, so with no shallow, hydrogen-like ones. HSE06 has only the charges that r²SCAN makes stable, or nearly so, in or near its gap, at the core or in the crystal. The core's are given only within the window in which the clean core stays neutral, as judged by the clean array's bands and by opening or forming a bond to trap two carriers, with like trials of one. Here it's narrowed by a deeper trap, which separate runs found by relaxing a guest's charged form without the guest.", "r²SCAN": {"crystal's_gap": 1.8, "in_the_perfect_crystal": {"+1/−1": 1.44}, "window": [0.12, 1.45], "at_the_core": {"+1/−1": 1.04}, "binding_eV_with_the_Fermi_level_at_the_window's_ends": [0.92, 1.73]}, "HSE06": {"crystal's_gap": 2.24, "in_the_perfect_crystal": {"+1/−1": 1.79}, "window": [0.3, 1.84], "at_the_core": {"+1/−1": 1.39}, "binding_eV_with_the_Fermi_level_at_the_window's_ends": [0.92, 1.72]}}, "by_place": {"about": "r²SCAN's binding at each unlike place that it relaxed, with the charge +1 there and in the perfect crystal.", "columns": ["x from the core's middle (Å)", "y", "the clean site's volume (% over the crystal's)", "nearest atoms", "binding (eV)"], "rows": [[4.5, -1.0, -2.1, "3 Zn at 2.49–2.57 Å", 0.92], [0.6, -1.0, 9.9, "2 Zn at 2.27–2.48 Å", 0.8], [0.8, -1.0, 9.9, "3 Zn at 2.36–2.77 Å", 0.78], [-11.1, 9.9, 0.2, "4 Zn at 2.72–2.76 Å", -0.02, "between the dislocations"]]}, "structures_in_r²SCAN": {"about": "Of the main states. Atoms are given in Å from the guest, with z along the line, and at the core y normal to {111}. The crystal's nearest neighbours are 2.65 Å apart. A Löwdin charge depends on its basis, and suits only a comparison of the two places.", "clean_core": {"period_ang": 4.32, "in_8.65_ang_of_line": {"rings_of_3_4_5_or_7_atoms": {}, "atoms_without_their_four_usual_neighbours": {"Te bonded to 3 Zn": 2, "Zn bonded to 3 Te": 2}}, "shortest_and_longest_bonds_ang": {"Zn–Te": [2.5, 2.8]}, "least_and_greatest_bond_angle_deg": [86, 134]}, "at_the_core": {"ang_from_the_core's_middle": 4.6, "clean_site's_Voronoi_volume_percent_over_the_crystal's": -2.1, "clean_site's_neighbours": {"Zn": 4}, "electron's_potential_energy_at_the_clean_site_over_the_far_atoms'_eV": 0.2, "nearest_atoms": "3 Zn at 2.49–2.57 Å", "ang_off_its_site": 0.45, "host_atoms_that_moved_over_0.3_bonds": 1, "Lowdin_charge_e": -0.64, "moment_added_to_the_cell_muB": 0.0, "charge_correction_eV": 0.07, "atoms": ["Cl 0.00 0.00 0.00", "Zn -0.11 -2.48 -0.13", "Zn -1.54 1.07 -1.72", "Zn 2.28 1.10 0.46", "Te -3.48 0.30 1.45", "Te 3.51 0.22 -1.71", "Te -0.16 0.18 -3.91", "Te 1.09 -3.23 2.10", "Te -1.66 3.60 -0.81", "Te 1.15 -3.34 -2.25", "Te -2.62 -3.25 -0.46", "Te 2.02 3.69 1.01", "Te 3.48 0.23 2.61", "Zn -2.34 1.17 3.62", "Zn 2.27 1.14 -3.86", "Te -3.75 0.23 -2.84", "Te -0.14 0.23 4.75"]}, "in_the_perfect_crystal": {"nearest_atoms": "3 Zn at 2.60–2.62 Å", "ang_off_its_site": 0.24, "host_atoms_that_moved_over_0.3_bonds": 0, "Lowdin_charge_e": -0.66, "moment_added_to_the_cell_muB": 0.0, "charge_correction_eV": 0.07, "atoms": ["Cl 0.00 0.00 0.00", "Zn -1.34 0.95 -2.01", "Zn 2.43 0.95 0.15", "Zn -0.09 -2.61 0.15", "Zn -1.57 1.11 2.73", "Te -0.08 0.06 -4.13", "Te 3.62 0.06 -1.99", "Te 1.15 -3.44 -1.99", "Te -1.34 3.57 -1.93", "Te -3.82 0.07 -1.93", "Te 2.35 3.58 0.19", "Te 3.59 0.07 2.34", "Te 1.13 -3.41 2.34", "Te -2.59 -3.41 0.20", "Te -1.36 3.65 2.36", "Te -3.89 0.06 2.36", "Te -0.09 0.06 4.56"]}}, "run_times": ["r²SCAN relaxation of the host alone in the dipole's cell, with a search for lower electronic states, in our DFT code (576 atoms): 56 s on one H100.", "a search of a defect's sites and shapes, with the learned potential PET-MAD, 2 runs (576 atoms): 179 to 379 s each on 16 vCPUs (AMD EPYC).", "r²SCAN relaxation of the defect in the dipole's cell, with a search for lower electronic states, in our DFT code, 20 runs (576 atoms): 55 to 311 s each on one H100.", "relaxations with a learned potential, and not DFT, 8 runs (576 atoms): 4 to 14 s each on one shared H100.", "r²SCAN relaxation of the host after the guest has left, in the dipole's cell, with a search for lower electronic states, in our DFT code, 6 runs (576 atoms): 63 to 84 s each on one H100.", "HSE06 single point of the defect in the dipole's cell, with a search for lower electronic states, in our DFT code, 2 runs (576 atoms): 141 s each on one H100.", "HSE06 single point of the host alone in the dipole's cell, with a search for lower electronic states, in our DFT code (576 atoms): 124 s on one H100.", "r²SCAN relaxation of carriers that the clean core traps, in the dipole's cell, with a search for lower electronic states, in our DFT code, 8 runs (576 atoms): 65 to 171 s each on one H100.", "HSE06 single point of carriers that the clean core traps, in the dipole's cell, with a search for lower electronic states, in our DFT code (576 atoms): 128 s on one H100.", "dielectric-dependent r²SCAN hybrid single point of the defect in the dipole's cell, with a search for lower electronic states, in our DFT code (576 atoms): 192 s on one H100.", "dielectric-dependent r²SCAN hybrid single point of the host alone in the dipole's cell, with a search for lower electronic states, in our DFT code (576 atoms): 191 s on one H100.", "r²SCAN relaxation of the host alone in the perfect supercell, with a search for lower electronic states, in our DFT code (576 atoms): 49 s on one H100.", "r²SCAN relaxation of the defect in the perfect supercell, with a search for lower electronic states, in our DFT code, 14 runs (576 atoms): 55 to 162 s each on one H100.", "HSE06 single point of the defect in the perfect supercell, with a search for lower electronic states, in our DFT code, 2 runs (576 atoms): 139 to 142 s each on one H100.", "HSE06 single point of the host alone in the perfect supercell, with a search for lower electronic states, in our DFT code (576 atoms): 127 s on one H100.", "dielectric-dependent r²SCAN hybrid single point of the defect in the perfect supercell, with a search for lower electronic states, in our DFT code (576 atoms): 191 s on one H100.", "dielectric-dependent r²SCAN hybrid single point of the host alone in the perfect supercell, with a search for lower electronic states, in our DFT code (576 atoms): 191 s on one H100."]}